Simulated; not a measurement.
{"formula": "ZnAlCrS4", "space_group": "Imma", "property": "surface energy and band edges", "of": {"face": "(1 1 0)", "termination": "half a plane of Zn, with 2 S at 1.16 Å beneath it as cut"}, "method": {"name": "r²SCAN on a slab, with HSE06 for the band edges that are marked so", "program": "dft", "known_error": "Magnets with a gap are untested, and on ten faces of other crystals ionisation energies were on average 0.8 eV too low in r²SCAN and 0.4 eV off in HSE06, and up to 1.7 and 1.1 too low."}, "notes": ["The slab was started in the crystal's magnetic order, and no other was tried at the face.", "The band edges are the crystal's own, and leave out the face's states in the gap.", "The moments are sizes, for each element's outermost atoms, however deep those lie. Each is within a sphere whose radius is about 0.4 of its atom's shortest bond, so a change in that bond at the face changes the value by that alone.", "The cut leaves half of one plane on each side, and a face that ends in a whole plane can have very different values.", "The cut breaks 4.0 Al–S (2.41 Å), 4.0 Cr–S (2.41 Å) and 4.0 Zn–S (2.33 Å) bonds per nm², for the two new faces together.", "The slab's atoms weren't shaken in DFT, so any distortion that orders the orbitals at the face may have been missed. In our tests with a U on six faces whose ions have a choice of orbitals, shaking lowered two surface energies, by 12 and 23%.", "The slab is bare and stoichiometric. A learned potential (PET-OMat) chose its cut and starting positions, from which r²SCAN relaxed it, with its middle held. A reconstruction may have been missed.", "The remaining notes are on the crystal's structure and ground state.", "r²SCAN can choose the wrong magnetic order, or give one to a crystal that really has none."], "caution": "Some of these results are doubtful; see the notes after them.", "values": {"surface_energy_J_per_m2": 0.74, "ionisation_energy_eV": 6.42, "electron_affinity_eV": 4.53, "ionisation_energy_hse06_eV": 6.76, "electron_affinity_hse06_eV": 4.15, "gap_at_face_eV": 1.52, "filled_surface_states_above_valence_top_eV": 0.37, "tensile_surface_stress_averaged_over_directions_N_per_m": 0.2, "outer_atoms_move_out_from_slab_middle_A": {"Zn": -1.36}, "moment_within_spheres_of_topmost_atoms_μB": {"Cr": 2.69}, "their_moment_within_spheres_in_the_crystal_μB": {"Cr": 2.75}}, "structure": {"cell": {"a": 7.068, "b": 7.078, "c": 10.013}, "sites": [["Zn", "4e", 0, 0.25, 0.6262], ["Al", "4c", 0.25, 0.25, 0.25], ["Cr", "4a", 0, 0, 0], ["S", "8h", 0, 0.0191, 0.2406], ["S", "8i", 0.2317, 0.25, 0.0099]], "relaxed_in": "r²SCAN", "starting_structure": "a calculated one from the Materials Project", "slab": {"atoms": 112, "thickness_A": 20.0, "surface_cell": {"a": 10.0, "b": 10.01, "gamma": 90.0}}}, "ground_state": {"method": "r²SCAN", "program": "dft", "energy_above_hull_meV_per_atom": 0, "magnetic_order": "antiferromagnetic"}, "notes_on_the_results": {"notes": ["Relaxing forms new Zn–S bonds of 2.59 Å in place of severed ones.", "It moves Zn atoms by up to 1.5 Å, so the values are of a face that has rearranged, and may no longer end as it was cut.", "The remaining notes are on the crystal's structure and ground state.", "Without a U, the gap in r²SCAN of a compound with moments on an open d shell can be several times too narrow."]}, "run_times": {"this_property": ["The learned potential PET-OMat, first guess at the structure, which DFT may not use (28 atoms): 9 s on 4 vCPUs (AMD EPYC).", "The learned potential PET-OMat, screening and relaxations of candidate slabs, 5 runs: from 57 s (at most 96 atoms, 1 face) to 3.8 min (at most 200 atoms, 5 faces) on 16 vCPUs, summing to 12 min.", "r²SCAN relaxation in a fixed cell, 7 runs (spin-polarised, cell with vacuum): from 63 s (56 atoms, 6 k-points, 7 steps) to 4.1 min (84 atoms, 18 k-points, 5 steps) on 16 vCPUs (AMD EPYC), summing to 16 min.", "r²SCAN single point, 17 runs (spin-polarised): from 10 s (28 atoms, 72 k-points) to 10 min (84 atoms, 64 k-points, cell with vacuum) on 16 vCPUs (AMD EPYC), summing to 39 min.", "r²SCAN single point, 2 runs (28 atoms, spin-polarised): 16 s (3×3×3 k-mesh) and 21 s (20 k-points) on 4 vCPUs (AMD EPYC).", "r²SCAN single point with band energies, 3 runs (bands at 14 k-points, spin-polarised, cell with vacuum): from 3.0 min (84 atoms, 12 k-points) to 8.0 min (84 atoms, 40 k-points) on 16 vCPUs (AMD EPYC), summing to 15 min.", "r²SCAN single point with band energies (28 atoms, 18 k-points, bands at 1 k-point, spin-polarised): 23 s on 4 vCPUs (AMD EPYC).", "HSE06 single point with band energies (28 atoms, 18 k-points, bands at 1 k-point, spin-polarised): 32 s on 16 vCPUs (AMD EPYC).", "HSE06 single point, 3 runs (spin-polarised, cell with vacuum): from 5.8 min to 7.8 min (both of those: 56 atoms, 6 k-points) on 16 vCPUs (AMD EPYC), summing to 21 min.", "Together these used 28 vCPU-hours.", "These runs were for 5 cuts of its faces together."]}}